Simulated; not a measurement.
{"formula": "Cu2Au6Al", "space_group": "P4_2/mnm", "property": "plasma frequency and Fermi velocity", "method": {"name": "r²SCAN", "program": "The DFT code and BoltzTraP2 26.3.1", "known_error": "In our tests on 28 metals, its plasma frequencies missed the measured ones by 13% in the median and were mostly too high, most of all in the magnets Fe and FeSn, at 1.7 and 2.6 times the measured."}, "notes": ["BoltzTraP2 interpolated the bands from 3246 irreducible k-points. The sums over the Fermi surface are at 300 K, without spin–orbit coupling. The plasma frequency is Drude's, unscreened. All electrons are taken to have one mean free path λ, which isn't calculated. Correlations that make electrons heavier are left out."], "structure": {"cell": {"a": 8.229, "c": 4.208}, "sites": [["Cu", "4f", 0.3074, 0.3074, 0], ["Au", "4g", 0.3672, 0.6328, 0], ["Au", "8i", 0.0201, 0.6786, 0], ["Al", "2a", 0, 0, 0]], "relaxed_in": "r²SCAN", "starting_structure": "a calculated one from the Alexandria database"}, "values": {"plasma_frequency_eV": 6.6, "rms_fermi_velocity_1e5_m_per_s": 9.52, "resistivity_times_mean_free_path_1e-16_ohm_m2": 11.3, "lowest_plasma_frequency_eV": 6.17, "highest_plasma_frequency_eV": 7.4, "resistivity_times_mean_free_path_along_best_axis_1e-16_ohm_m2": 9.32, "resistivity_times_mean_free_path_along_worst_axis_1e-16_ohm_m2": 12.6}, "ground_state": {"method": "r²SCAN", "program": "dft", "energy_above_hull_meV_per_atom": 0, "magnetic_order": "none"}, "notes_on_the_results": {"notes": ["The plasma frequency is 6.17 eV in the ab plane and 7.40 along c, with a root mean square of 6.60. On their own k-mesh, these sums have 0.29 states per eV and atom at the Fermi level.", "The resistivity times λ is 12.6 × 10⁻¹⁶ Ω m² in the ab plane and 9.32 along c, with a harmonic mean of 11.3."]}, "run_times": {"this_property": ["r²SCAN single point with band energies, 18 runs (18 atoms, 160 k-points): from 16 s (bands at 40 k-points) to 94 s (bands at 541 k-points) on 16 vCPUs (Intel Xeon), summing to 16 min.", "BoltzTraP2, band interpolation and Boltzmann transport, 5 runs (18 atoms, 8 bands): from 12 s (40 irreducible k-points) to 21 s (1,248 irreducible k-points) on 4 vCPUs (AMD EPYC), summing to 78 s.", "BoltzTraP2, band interpolation and Boltzmann transport (18 atoms, 8 bands, 3,246 irreducible k-points): 61 s on 32 vCPUs (Intel Xeon).", "Together these used 5.0 vCPU-hours."]}}